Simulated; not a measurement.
{"formula": "FrLiSnF6", "space_group": "P312", "property": "refractive index and optical absorption", "method": {"name": "r²SCAN with spin–orbit coupling, by independent particles, with the shift that would give HSE06's gap without the coupling, and without excitons, local fields or phonons", "program": "dft", "known_error": "In our tests it missed 15 measured gaps of compounds of Tl, Pb or Bi by 0.4 eV on average, mostly too low, and eight refractive indices were 4% too high."}, "notes": ["Each transition is smeared by 0.1 eV, which limits how well an onset is placed.", "The onsets rest on HSE06's gap, which is too narrow in such halides, and leave out excitons, which lower a real edge and so take back part of that error. In our tests on five, that gap lay from 1.5 eV under the measured edge of absorption to 0.3 above it.", "The remaining notes are on the crystal's structure and ground state.", "Nearly all the compounds of Fr from which the hull is built are copies of like elements' compounds, so a missing competing phase is likelier than usual.", "The gap of a halide in r²SCAN is typically 25 to 35% too narrow, by our tests.", "With spin–orbit coupling a gap in r²SCAN is usually too narrow, so it needn't be nearer the real one than the gap without."], "values": {"refractive_index_at_long_wavelengths": 1.43, "electronic_permittivity": 2.04, "refractive_index_at_589_nm": 1.44, "birefringence_at_long_wavelengths": 0.004, "birefringence_at_589_nm": 0.004, "abbe_number": 79, "onset_of_direct_absorption_at_1_per_μm_eV": 7.24, "onset_above_band_gap_eV": 0.14, "onset_of_direct_absorption_at_10_per_μm_eV": 8.16, "direct_absorption_at_589_nm_per_μm": 0, "efficiency_of_an_ideal_solar_cell_0.5_μm_thick_by_direct_absorption_percent": 0.0}, "structure": {"cell": {"a": 5.381, "c": 6.751}, "sites": [["Fr", "1a", 0, 0, 0], ["Li", "1d", "1/3", "2/3", 0.5], ["Sn", "1f", "2/3", "1/3", 0.5], ["F", "6l", 0.3888, 0.0107, 0.6661]], "relaxed_in": "r²SCAN", "starting_structure": "a guess, made by putting other elements into another crystal's structure, with its cell estimated from like compounds, by learned potentials and a fit to DFT's volumes"}, "ground_state": {"method": "r²SCAN", "program": "dft", "energy_above_hull_meV_per_atom": 30, "magnetic_order": "none"}, "notes_on_the_results": {"notes": ["Every transition is moved up by 1.22 eV, which without the coupling would make the least direct gap 7.47 eV, as in HSE06. The coupling narrows r²SCAN's least direct gap by 0.31 eV, to 5.94 eV, which the shift makes 7.16 eV. It narrows r²SCAN's band gap by 0.29 eV, and the same change turns the 7.39 eV in HSE06 into 7.10 eV.", "Some polarisation reaches 1 per μm at 7.16 eV, and at 7.47 eV all of them do, a spread of 0.30 eV. By axis, it is first reached at 7.47 eV across c and 7.16 eV along c.", "Up to 14 eV, the mean ε₂, smoothed by 0.1 eV, has peaks of 0.97 at 9.2 eV, 1.6 at 11.4 eV and 2.1 at 13.3 eV.", "Without the coupling, by the same functional and shift, absorption would reach 1 per μm at 7.56 eV, which is 0.17 eV above its band gap of 7.39 eV; the spread between polarisations would be 0.39 eV; the index at 589 nm would be 1.43; the Abbe number would be 82.4; a film's efficiency would be 0.0%.", "HSE06's own gap with the coupling is 6.95 eV, where this spectrum takes 7.10."]}, "run_times": {"this_property": ["r²SCAN single point (9 atoms, 81 k-points): 11 s on 4 vCPUs (Intel Xeon).", "HSE06 single point with band energies (9 atoms, 48 k-points, bands at 4 k-points): 23 s on 16 vCPUs (Intel Xeon).", "r²SCAN+SOC single point with band energies (9 atoms, 81 k-points, with a search for the band edges over many further k-points): 91 s on 16 vCPUs (Intel Xeon).", "r²SCAN+SOC single point with independent-particle optics (9 atoms, 180 k-points, 11,520-point k-mesh for the optics, 74 empty bands): 35 min on 32 vCPUs (Intel Xeon).", "r²SCAN single point with independent-particle optics (9 atoms, 180 k-points, 11,520-point k-mesh for the optics, 37 empty bands): 9.7 min on 16 vCPUs (Intel Xeon).", "r²SCAN single point with independent-particle optics (9 atoms, 108 k-points, 37 empty bands, k·p interpolation between the k-points): 9.0 min on 4 vCPUs (Intel Xeon).", "Together these used 22 vCPU-hours."]}}